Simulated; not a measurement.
{"material": "amorphous Ta₀.₉Zr₀.₁O₁.₄₉N₀.₆₄ on GaN", "family": "amorphous insulators on GaN and silicon carbide", "design": {"channel": "GaN", "host": "Ta", "guest": "Zr", "share": 0.1, "nitrogen": 0.3}, "what": "one cell of amorphous Ta₀.₉Zr₀.₁O₁.₄₉N₀.₆₄", "formula": "Ta28Zr3N20O46", "method": "Quenched from the melt with the learned potential PET-MAD, which also gave the vibrations, and relaxed with its cell in r²SCAN (our DFT code). The gap with vibrations is from one snapshot, so its difference from the gap at rest is noisy. A gap is at Γ. It passes over one filled level for every 20 anions, and up to as many empty ones that are spread over fewer than ten atoms. The optical permittivity is from r²SCAN in VASP.", "check_against_measurements": {"summary": "Barriers for holes were compared with 18 photoemission values from three groups, mostly of simple oxides on GaN. A change of insulator within one group's values was 0.63 eV off, against 1.03 eV for predicting no change, but among the metal oxides alone it was hardly better than predicting no change. Barriers for electrons failed the same check (1.6 eV off, no better than no change), and oxynitrides, the interface's own dipole and the other properties are unchecked.", "properties": {"barrier for holes": {"bar": "missed, with an error in a change of 0.63 eV, where 0.5 was allowed and predicting no change gives 1.03", "least_change_taken_as_resolved": "0.65 eV"}}, "failed": {"barrier for electrons": "an error in a change of 1.63 eV, against a bar of 0.50 and 1.60 for predicting no change"}}, "known_limit": "Against 12 measured cases on GaN and SiC, ten of this method's conduction edges were within about 0.8 eV, as often high as low. MgO's was about 3 eV too low, and that of an oxide of Al and Ti 1.5 eV too high. So a change in the barrier for electrons between insulators was no better than predicting none.", "caveats": ["By our own rule, a cell is partly crystallised if its cations' strongest Bragg peak is over half a perfect crystal's. Glassy ones have 0.15 to 0.4 of it, and some lie between.", "The hybrid's gaps of these glasses can miss those of real films by about 2 eV either way. Silica's is 9.9 eV against a measured 8.9 (Afanas'ev and Stesmans, 2000), and MgO's barriers on GaN are 2.3 eV for holes and 0.1 for electrons, against a measured 1.2 and 2.8 (Supardan and colleagues, 2019)."], "quench_ps": 14.1, "partly_crystallised": false, "density_g_cm3": 7.698, "optical_permittivity_zz": 5.304, "gap_ev": {"r2scan": 2.745, "hse06": 3.545, "dielectric_dependent_pbe0": 3.82, "dielectric_dependent_pbe0_with_vibrations": 3.71}, "cations": {"Ta": {"anions_around": 5.643, "median_bond_angstrom": 1.999}, "Zr": {"anions_around": 6.0, "median_bond_angstrom": 2.14}}, "largest_force_left_ev_angstrom": 0.031, "structure_from_learned_potential": {"lattice_angstrom": [[11.108, 0.0, 0.0], [0.0, 11.108, 0.0], [0.0, 0.0, 11.108]], "sites_fractional": [["O", 0.4297, 0.0076, 0.8455], ["Ta", 0.5593, 0.9479, 0.7443], ["Ta", 0.1128, 0.7351, 0.6747], ["Ta", 0.8706, 0.9327, 0.7106], ["O", 0.9037, 0.2294, 0.277], ["O", 0.5323, 0.4464, 0.9601], ["O", 0.4504, 0.9589, 0.3275], ["Ta", 0.8772, 0.2146, 0.7407], ["O", 0.1595, 0.903, 0.3874], ["Ta", 0.0918, 0.9834, 0.2402], ["N", 0.5035, 0.6417, 0.1356], ["O", 0.2738, 0.794, 0.6713], ["Ta", 0.6407, 0.1382, 0.5046], ["O", 0.4262, 0.2894, 0.7811], ["O", 0.837, 0.7742, 0.7751], ["N", 0.5853, 0.7238, 0.375], ["O", 0.554, 0.5959, 0.6139], ["Zr", 0.0842, 0.0299, 0.5208], ["N", 0.0659, 0.7386, 0.852], ["O", 0.9402, 0.0873, 0.6257], ["O", 0.7571, 0.6271, 0.1816], ["Ta", 0.8911, 0.6726, 0.9018], ["O", 0.7121, 0.0129, 0.4138], ["Ta", 0.6292, 0.5352, 0.0753], ["O", 0.8332, 0.8108, 0.009], ["Ta", 0.8035, 0.0785, 0.2758], ["Ta", 0.0584, 0.1646, 0.0049], ["N", 0.7335, 0.089, 0.1197], ["N", 0.3237, 0.7406, 0.2563], ["O", 0.0991, 0.4458, 0.4845], ["O", 0.7466, 0.2127, 0.6099], ["O", 0.8131, 0.6338, 0.5158], ["O", 0.2748, 0.0853, 0.4931], ["N", 0.7569, 0.5638, 0.9472], ["Ta", 0.5372, 0.342, 0.323], ["Ta", 0.1485, 0.7281, 0.3298], ["O", 0.3535, 0.5946, 0.5078], ["N", 0.116, 0.6917, 0.4933], ["N", 0.4742, 0.2221, 0.4511], ["Ta", 0.4923, 0.7931, 0.2552], ["O", 0.574, 0.8779, 0.1258], ["O", 0.8099, 0.8906, 0.2191], ["O", 0.2478, 0.6255, 0.0293], ["Ta", 0.7847, 0.3654, 0.2695], ["Ta", 0.2762, 0.2573, 0.1415], ["Ta", 0.8838, 0.7358, 0.1827], ["Ta", 0.8573, 0.4076, 0.9377], ["O", 0.2218, 0.5826, 0.6884], ["N", 0.97, 0.6825, 0.321], ["Ta", 0.2826, 0.4661, 0.4166], ["O", 0.9714, 0.5107, 0.872], ["N", 0.2337, 0.0852, 0.2273], ["O", 0.0865, 0.032, 0.9016], ["O", 0.253, 0.8802, 0.9586], ["O", 0.2378, 0.0952, 0.7186], ["Ta", 0.3919, 0.6575, 0.6644], ["Ta", 0.3832, 0.4126, 0.8832], ["O", 0.9125, 0.4466, 0.3627], ["N", 0.2513, 0.1731, 0.988], ["N", 0.693, 0.2225, 0.3365], ["O", 0.0664, 0.2001, 0.4641], ["N", 0.4158, 0.4663, 0.3019], ["N", 0.1951, 0.551, 0.2924], ["Ta", 0.711, 0.9364, 0.0521], ["Zr", 0.0564, 0.3158, 0.3415], ["Ta", 0.1453, 0.7552, 0.0032], ["O", 0.4058, 0.5616, 0.8048], ["O", 0.8583, 0.3894, 0.1088], ["N", 0.5222, 0.0764, 0.6283], ["O", 0.9672, 0.0156, 0.3599], ["O", 0.001, 0.3197, 0.6808], ["N", 0.9607, 0.2566, 0.9065], ["N", 0.0201, 0.8772, 0.6266], ["O", 0.1034, 0.2861, 0.1444], ["O", 0.9851, 0.6563, 0.0585], ["N", 0.6581, 0.4469, 0.403], ["Ta", 0.6499, 0.6029, 0.4764], ["Ta", 0.3652, 0.0991, 0.3474], ["Ta", 0.1348, 0.4303, 0.678], ["O", 0.4326, 0.2162, 0.2166], ["N", 0.0884, 0.8281, 0.1644], ["O", 0.3264, 0.4057, 0.0629], ["O", 0.496, 0.7998, 0.7053], ["O", 0.9852, 0.0675, 0.1271], ["N", 0.6321, 0.3943, 0.1751], ["O", 0.6535, 0.9455, 0.8901], ["Ta", 0.3404, 0.5828, 0.1751], ["Ta", 0.2643, 0.0363, 0.8775], ["O", 0.7172, 0.9402, 0.6451], ["Ta", 0.9739, 0.5834, 0.473], ["O", 0.2731, 0.3597, 0.5847], ["Zr", 0.3715, 0.1914, 0.6271], ["O", 0.7667, 0.3319, 0.8114], ["O", 0.2443, 0.3053, 0.3294], ["O", 0.0062, 0.5746, 0.6521], ["O", 0.2115, 0.3931, 0.8242], ["O", 0.8518, 0.0584, 0.825]]}, "structure_after_r2scan": {"lattice_angstrom": [[11.315, 0.001, 0.064], [0.001, 11.01, -0.204], [0.064, -0.204, 11.011]], "sites_fractional": [["O", 0.4239, 0.0084, 0.8319], ["Ta", 0.5631, 0.9506, 0.7351], ["Ta", 0.1127, 0.7338, 0.6822], ["Ta", 0.8716, 0.9345, 0.7024], ["O", 0.8986, 0.226, 0.2719], ["O", 0.5286, 0.4552, 0.9569], ["O", 0.4556, 0.9624, 0.3303], ["Ta", 0.8792, 0.2166, 0.738], ["O", 0.1497, 0.9129, 0.403], ["Ta", 0.0885, 0.9916, 0.2541], ["N", 0.5052, 0.6404, 0.1425], ["O", 0.27, 0.7977, 0.6911], ["Ta", 0.6406, 0.1504, 0.5022], ["O", 0.4197, 0.2959, 0.7837], ["O", 0.8498, 0.7776, 0.7751], ["N", 0.5851, 0.7297, 0.3862], ["O", 0.5512, 0.5932, 0.6183], ["Zr", 0.1132, 0.0337, 0.5572], ["N", 0.0679, 0.7339, 0.8602], ["O", 0.9442, 0.0854, 0.6209], ["O", 0.7576, 0.618, 0.1931], ["Ta", 0.8946, 0.674, 0.9018], ["O", 0.6997, 0.0149, 0.4135], ["Ta", 0.6284, 0.5323, 0.0736], ["O", 0.8307, 0.8074, 0.0131], ["Ta", 0.7948, 0.0729, 0.2763], ["Ta", 0.0609, 0.1584, 0.995], ["N", 0.7376, 0.0816, 0.1137], ["N", 0.3286, 0.7431, 0.2682], ["O", 0.0954, 0.4404, 0.4804], ["O", 0.7542, 0.218, 0.6049], ["O", 0.8153, 0.6366, 0.5214], ["O", 0.2893, 0.0924, 0.4905], ["N", 0.7616, 0.5636, 0.952], ["Ta", 0.5377, 0.3493, 0.3208], ["Ta", 0.1485, 0.7336, 0.336], ["O", 0.3534, 0.599, 0.5077], ["N", 0.1153, 0.6905, 0.4975], ["N", 0.478, 0.2347, 0.454], ["Ta", 0.4956, 0.7942, 0.2615], ["O", 0.5636, 0.8778, 0.124], ["O", 0.7833, 0.8795, 0.2212], ["O", 0.2525, 0.6245, 0.0324], ["Ta", 0.7839, 0.3672, 0.2689], ["Ta", 0.2755, 0.2473, 0.1386], ["Ta", 0.8747, 0.733, 0.1914], ["Ta", 0.8625, 0.4074, 0.9423], ["O", 0.2224, 0.5825, 0.6835], ["N", 0.9717, 0.6855, 0.3247], ["Ta", 0.2756, 0.4687, 0.4151], ["O", 0.9733, 0.5092, 0.8741], ["N", 0.2414, 0.084, 0.2276], ["O", 0.0851, 0.0301, 0.8796], ["O", 0.2479, 0.8792, 0.9632], ["O", 0.2321, 0.0897, 0.7045], ["Ta", 0.3906, 0.6607, 0.6649], ["Ta", 0.3759, 0.4226, 0.8868], ["O", 0.9123, 0.4431, 0.3658], ["N", 0.2495, 0.1607, 0.9815], ["N", 0.6921, 0.2277, 0.3376], ["O", 0.0757, 0.1593, 0.4262], ["N", 0.4125, 0.4663, 0.3049], ["N", 0.1956, 0.5558, 0.2917], ["Ta", 0.7025, 0.9282, 0.0498], ["Zr", 0.0537, 0.3039, 0.3385], ["Ta", 0.1459, 0.7518, 0.0138], ["O", 0.3987, 0.5715, 0.8088], ["O", 0.8655, 0.3923, 0.1137], ["N", 0.5306, 0.0864, 0.6294], ["O", 0.9392, 0.9997, 0.3358], ["O", 0.0062, 0.3144, 0.6756], ["N", 0.9607, 0.255, 0.9041], ["N", 0.0323, 0.8813, 0.6368], ["O", 0.107, 0.2807, 0.1414], ["O", 0.984, 0.6639, 0.0634], ["N", 0.6589, 0.457, 0.3974], ["Ta", 0.6514, 0.6108, 0.4844], ["Ta", 0.3715, 0.104, 0.3407], ["Ta", 0.1345, 0.4317, 0.6797], ["O", 0.4327, 0.22, 0.2138], ["N", 0.098, 0.8331, 0.1771], ["O", 0.3264, 0.3995, 0.0625], ["O", 0.4926, 0.8078, 0.6846], ["O", 0.0029, 0.0595, 0.1166], ["N", 0.6345, 0.3894, 0.1681], ["O", 0.6451, 0.9395, 0.8862], ["Ta", 0.3435, 0.585, 0.1801], ["Ta", 0.2615, 0.0222, 0.8676], ["O", 0.7186, 0.928, 0.6407], ["Ta", 0.9711, 0.583, 0.4734], ["O", 0.2676, 0.3593, 0.5842], ["Zr", 0.3788, 0.1959, 0.625], ["O", 0.7711, 0.3341, 0.8129], ["O", 0.2402, 0.3088, 0.3258], ["O", 0.0072, 0.5736, 0.6543], ["O", 0.2083, 0.4008, 0.8279], ["O", 0.8439, 0.0609, 0.8185]]}, "run_times": ["r²SCAN and HSE06 on the channel's crystal in our DFT code (4 atoms): 11 s on 16 vCPUs (Intel Xeon).", "melt, quench and vibrations of the glass with PET-MAD, 6 runs (97 atoms): 1,882 to 1,998 s each on 4 vCPUs (AMD EPYC).", "r²SCAN relaxation of the glass in our DFT code, 6 runs (97 atoms): 167 to 480 s each on 16 vCPUs (AMD EPYC).", "levels of the glass in our DFT code, once with HSE06 and twice with dielectric-dependent PBE0, 6 runs (97 atoms): 187 to 452 s each on 16 vCPUs (AMD EPYC, Intel Xeon).", "melt and quench of the insulator on the channel with PET-MAD, 10 runs (276 atoms): 668 to 2,057 s each on 16 vCPUs (AMD EPYC, Intel Xeon).", "r²SCAN relaxation of the stack in our DFT code, 10 runs (366 atoms): 450 to 1,135 s each on 16 vCPUs (AMD EPYC, Intel Xeon)."]}